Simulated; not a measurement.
{"formula": "V2FeRh3", "space_group": "Cmmm", "property": "electric field gradients and quadrupole couplings", "method": {"name": "r²SCAN", "program": "dft", "known_error": "In our tests on 74 crystals, none a known magnet or with a U, 83 quadrupole couplings lay typically 10% from the measured ones, but small ones can be far off, and in four salts with nearly degenerate d orbitals Fe's Mössbauer splittings were mostly 1.6 to 3 times too large."}, "notes": ["The gradients are for atoms at rest. Vzz is the tensor's principal value of largest size. A coupling is the size of eQVzz/h, for the isotope's tabulated quadrupole moment Q (Stone, IAEA, INDC(NDS)-0833, 2021). A site's number counts its element's sites in the structure's order.", "The gradients are those of the magnetic state, whose order, uneven filling of the orbitals or slight distortion can give a site a gradient or an asymmetry that the structure's symmetry forbids. Where it makes a site's atoms differ, the largest is given. An NQR line leaves out the hyperfine field of that order, which would split it.", "The remaining notes are on the crystal's structure and ground state.", "r²SCAN can give a metal moments that are too large, or that the real one lacks, and can choose the wrong order."], "caution": "Some of these results are doubtful; see the notes after them.", "structure": {"cell": {"a": 3.846, "b": 11.604, "c": 3.59}, "sites": [["V", "4i", 0, 0.3378, 0], ["Fe", "2a", 0, 0, 0], ["Rh", "2c", 0.5, 0, 0.5], ["Rh", "4j", 0, 0.1667, 0.5]], "relaxed_in": "r²SCAN", "starting_structure": "a calculated one from the Alexandria database"}, "values": {"sites": {"V": {"Vzz_1e21_V_per_m2": 0.45, "asymmetry": 0.85, "Vzz_axis": "along c", "isotope": "51V", "quadrupole_coupling_size_MHz": 0.564, "highest_NQR_line_MHz": 0.112}, "Fe": {"Vzz_1e21_V_per_m2": 1.86, "asymmetry": 0.48}, "Rh1": {"Vzz_1e21_V_per_m2": -4.43, "asymmetry": 0.48}, "Rh2": {"Vzz_1e21_V_per_m2": 4.77, "asymmetry": 0.53}}}, "ground_state": {"method": "r²SCAN", "program": "dft", "energy_above_hull_meV_per_atom": 0, "magnetic_order": "ferrimagnetic"}, "notes_on_the_results": {"notes": ["By Löwdin's projections, V's d orbitals hold 3.81 electrons, and dxy + dx²−y² − (dxz + dyz)/2 − dz² is +0.07, with z along the axis of Vzz. These counts move charge from anions to cations, so they compare only between sites with like neighbours, and to about 0.03 electron. A positive imbalance makes Vzz more positive, but uneven p orbitals, which aren't counted, often outweigh it.", "At Fe, Rh1 and Rh2, a coarser mesh of k-points may change the gradient by up to a quarter, or by 0.04 × 10²¹ V/m² where it is small.", "Where the asymmetry is near 1, Vzz's sign and axis say little."]}, "run_times": {"this_property": ["r²SCAN single point with electric field gradients, 2 runs (6 atoms, spin-polarised): 54 s (2,304 k-points) and 78 s (4,800 k-points) on 16 vCPUs (AMD EPYC).", "r²SCAN single point (6 atoms, 1,080 k-points, spin-polarised): 77 s on 4 vCPUs (AMD EPYC).", "Together these used 40 vCPU-minutes."]}}